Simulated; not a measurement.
{"formula": "Rh2CoSn", "space_group": "I4/mmm", "property": "magnetic moments under pressure", "method": {"name": "r²SCAN, from cells of slightly less and more volume with the shape and atoms relaxed, at 0 K", "program": "dft", "known_error": "In our tests of r²SCAN on three strongly magnetic metals, the net moment's fall with pressure was within 12% of the measured one in two of them, but three times too small in YFe₂, and in 29 crystals whose d ln m/d ln V was 1 or more, another meta-GGA found no magnetic order in half, and typically differed by a factor of two in the rest."}, "notes": ["The values leave out spin–orbit coupling.", "The remaining notes are on the crystal's structure and ground state.", "r²SCAN puts the magnetic metals Cr, Fe and Co too low in energy beside many of their compounds, so one that has been made can seem unstable, most of all where that element is among its competing phases.", "r²SCAN can give a metal moments that are too large, or that the real one lacks, and can choose the wrong order."], "caution": "Some of these results are doubtful; see the notes after them.", "structure": {"cell": {"a": 4.29, "c": 6.389}, "sites": [["Rh", "4d", 0, 0.5, 0.25], ["Co", "2a", 0, 0, 0], ["Sn", "2b", 0, 0, 0.5]], "relaxed_in": "r²SCAN", "starting_structure": "a calculated one from the Materials Project"}, "values": {"log_moment_slope_with_log_volume": 0.82, "hydrostatic_bulk_modulus_GPa": 195}, "ground_state": {"method": "r²SCAN", "program": "dft", "energy_above_hull_meV_per_atom": 15, "magnetic_order": "ferromagnetic"}, "notes_on_the_results": {"notes": ["With 2% less and more volume (steps of 0.02 in ln V), and the shape and atoms relaxed, in the same magnetic order, the pressure changes by +4.08 and −3.71 GPa, which is a bulk modulus of 195 GPa. Each 1% of volume changes a by 0.43% and c by 0.15%.", "The integral of the spin density's size, which is 0.78 μB per atom, changes by −1.70% when squeezed and by +1.59% when stretched, so d ln m/d ln V is 0.82. The net moment changes by −0.049 and +0.044 μB per formula unit.", "Its elastic constants didn't settle whether the structure is mechanically stable, and these results are for it with its symmetry kept."]}, "run_times": {"this_property": ["r²SCAN relaxation in a fixed cell, 7 runs (4 atoms, 16×16×16 k-mesh, spin-polarised, 1 step): 12 to 17 s each on 16 vCPUs (AMD EPYC), summing to 98 s."]}}